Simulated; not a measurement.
{"formula": "VFeCu", "space_group": "Cmcm", "property": "relaxed structure and formation energy", "method": {"name": "r²SCAN", "program": "dft", "known_error": "On magnetic metals in our tests, it missed measured formation enthalpies by 0.08 eV per atom and volumes by 2% on average. Its competing phases and elements may have used any of our builds. Put on one zero, their energies agreed within 0.13 meV per atom in nine of ten, but about one magnetic run in fifty ended in another state."}, "notes": ["A learned potential took the relaxation's first steps, and DFT finished it. No distortion of lower symmetry was looked for, except any that an order of spins or orbitals brings, so the crystal may be unstable against one.", "The hull is built from a list of measured and predicted phases of these elements, in the same method. Most of those were relaxed by a learned potential and then loosely by DFT, which in a few left the potential's cell as it was.", "In our tests the cohesive energies of 22 transition metals missed by 0.4 eV per atom on average, and a compound carries its elements' errors in proportion.", "The states at the Fermi level are averaged over about 0.1 eV.", "The formation energy is relative to bcc V, ferromagnetic bcc Fe and fcc Cu.", "Our list of phases has no other structure of this formula, so none was compared.", "r²SCAN puts the magnetic metals Cr, Fe and Co too low in energy beside many of their compounds, so one that has been made can seem unstable, most of all where that element is among its competing phases. In our tests, the formation energies of CoSb, Co₂P, Zr₂Co, HfCo₂, FeGe, FeSi and Cr₃Si lay about 0.1 to 0.2 eV per atom above measured ones, but those of Pt's alloys with Cr or Fe (CrPt₃, FePt, FePt₃ and Fe₃Pt) lay about as far below.", "r²SCAN can give a metal moments that are too large, or that the real one lacks, and can choose the wrong order.", "r²SCAN's large moments on V made several metals' volumes over 5% too large in our tests."], "values": {"formation_energy_eV_per_atom": 0.054, "energy_above_hull_meV_per_atom": 128, "cohesive_energy_eV_per_atom": 4.36, "band_gap_eV": 0.0, "states_at_fermi_level_per_eV_per_atom": 0.58, "unenhanced_sommerfeld_coefficient_mJ_per_K2_per_mol_of_atoms": 1.37, "density_g_per_cm3": 7.64, "volume_Å3_per_atom": 12.34, "magnetic_order": "ferrimagnetic", "kind_of_order_is_decided_in_this_method": true, "net_moment_μB_per_formula_unit": 0.44, "dimensions_of_bonding": 3, "is_polar": false, "nearest_neighbours_Å": {"V–Fe": 2.5, "Cu–Cu": 2.51}, "neighbours": {"V": "6 Fe (4 at 2.50 and 2 at 2.53 Å), 4 Cu (2 at 2.59 and 2 at 2.78 Å) and 4 V (2 at 2.88 and 2 at 3.04 Å)", "Fe": "6 V (4 at 2.50 and 2 at 2.53 Å), 4 Cu (2 at 2.52 and 2 at 2.93 Å) and 2 Fe at 2.79 Å", "Cu": "4 Cu at 2.51 Å, 4 Fe (2 at 2.52 and 2 at 2.93 Å) and 4 V (2 at 2.59 and 2 at 2.78 Å)"}, "lowest_mixture_of_other_formulas": [{"formula": "VFe2", "space_group": "I4/mmm", "share_of_atoms": 0.4, "formation_energy_eV_per_atom": -0.127, "structure_is_by_analogy": true}, {"formula": "Cu", "share_of_atoms": 0.333}, {"formula": "V3Fe", "space_group": "P4/mmm", "share_of_atoms": 0.267, "formation_energy_eV_per_atom": -0.085, "structure_is_by_analogy": true}], "energy_above_that_mixture_meV_per_atom": 128}, "structure": {"cell": {"a": 3.041, "b": 12.246, "c": 3.975}, "sites": [["V", "4c", 0, 0.085, 0.25], ["Fe", "4c", 0, 0.4203, 0.25], ["Cu", "4c", 0, 0.756, 0.25]], "relaxed_in": "r²SCAN", "before_relaxation": {"source": "a calculated one from the Alexandria database", "space_group": "C2/m", "cell": {"a": 12.833, "b": 2.792, "c": 3.973, "beta": 90.66}, "sites": [["V", "4i", 0.0877, 0, 0.2531], ["Fe", "4i", 0.4316, 0, 0.2471], ["Cu", "4i", 0.235, 0, 0.7501]]}}, "notes_on_the_results": {"notes": ["The crystal's relaxation began in space group C2/m with 6 atoms in the primitive cell, and ended within 0.03 Å of the higher symmetry of space group Cmcm."]}, "run_times": {"relaxation_and_ground_state": ["The learned potential PET-OMat, first guess at the structure, which DFT may not use (6 atoms): 12 s on 4 vCPUs (AMD EPYC).", "r²SCAN single point, 2 runs (6 atoms, spin-polarised): 24 s (120 k-points) and 59 s (588 k-points, light settings) on 4 vCPUs (AMD EPYC).", "r²SCAN relaxation, 8 runs: from 9 s (6 atoms, 540 k-points, 8 steps) to 32 s (12 atoms, 576 k-points, spin-polarised, 6 steps) on 16 vCPUs (AMD EPYC), summing to 3.0 min.", "r²SCAN single point, 12 runs (6 atoms): from 7 s (640 k-points, light settings) to 29 s (588 k-points, spin-polarised, light settings) on 4 vCPUs (AMD EPYC), summing to 4.0 min.", "r²SCAN single point, 15 runs (12 atoms, spin-polarised, light settings): from 12 s (320 k-points) to 29 s (378 k-points) on 16 vCPUs (AMD EPYC), summing to 4.8 min.", "r²SCAN single point with band energies (6 atoms, 1,280 k-points, bands at 561 k-points, spin-polarised): 17 s on 16 vCPUs (AMD EPYC).", "Together these used 2.5 vCPU-hours."]}}